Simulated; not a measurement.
{"material": "amorphous B₀.₇Sc₀.₃O₀.₉₁N₀.₃₉ on 4H-SiC", "family": "amorphous insulators on GaN and silicon carbide", "design": {"channel": "4H-SiC", "host": "B", "guest": "Sc", "share": 0.3, "nitrogen": 0.3}, "what": "one periodic stack of amorphous B₀.₇Sc₀.₃O₀.₉₁N₀.₃₉ and 4H-SiC(0001), with two interfaces", "formula": "Sc16B38C120H24N24O57Si120", "method": "Quenched from the melt with the learned potential PET-MAD, and partly relaxed in r²SCAN with the channel's inner planes held. The barriers use this stack's line-up, HSE06 edges for the channel, and dielectric-dependent PBE0 edges for the vibrating glass. The channel is two mirrored halves, whose backs are capped with hydrogen and face each other across a gap.", "check_against_measurements": {"summary": "Barriers for holes were compared with 18 photoemission values from three groups, mostly of simple oxides on GaN. A change of insulator within one group's values was 0.63 eV off, against 1.03 eV for predicting no change, but among the metal oxides alone it was hardly better than predicting no change. Barriers for electrons failed the same check (1.6 eV off, no better than no change), and oxynitrides, the interface's own dipole and the other properties are unchecked.", "properties": {"barrier for holes": {"bar": "missed, with an error in a change of 0.63 eV, where 0.5 was allowed and predicting no change gives 1.03", "least_change_taken_as_resolved": "0.65 eV"}}, "failed": {"barrier for electrons": "an error in a change of 1.63 eV, against a bar of 0.50 and 1.60 for predicting no change"}}, "known_limit": "Against 12 measured cases on GaN and SiC, ten of this method's conduction edges were within about 0.8 eV, as often high as low. MgO's was about 3 eV too low, and that of an oxide of Al and Ti 1.5 eV too high. So a change in the barrier for electrons between insulators was no better than predicting none.", "caveats": ["By our own rule, a cell is partly crystallised if its cations' strongest Bragg peak is over half a perfect crystal's. Glassy ones have 0.15 to 0.4 of it, and some lie between.", "The hybrid's gaps of these glasses can miss those of real films by about 2 eV either way. Silica's is 9.9 eV against a measured 8.9 (Afanas'ev and Stesmans, 2000), and MgO's barriers on GaN are 2.3 eV for holes and 0.1 for electrons, against a measured 1.2 and 2.8 (Supardan and colleagues, 2019)."], "quench_ps": 13.8, "partly_crystallised": false, "strongest_bragg_peak_of_the_cations": 0.151, "barriers_ev": {"electrons": 2.164, "holes": 0.88}, "r2scan_gap_at_one_k_point_ev": 1.762, "largest_force_left_ev_angstrom": 0.408, "structure_from_learned_potential": {"lattice_angstrom": [[9.228, 5.328, 0.0], [-9.228, 5.328, 0.0], [0.0, 0.0, 46.643]], "sites_fractional": [["Si", 0.9994, 0.5052, 0.5894], ["Si", 0.1712, 0.8393, 0.5859], ["Si", 0.9992, 0.0038, 0.5874], ["Si", 0.1621, 0.3315, 0.5876], ["Si", 0.3344, 0.6698, 0.5849], ["Si", 0.3405, 0.1633, 0.5902], ["Si", 0.4967, 0.5063, 0.5884], ["Si", 0.6648, 0.8345, 0.5836], ["Si", 0.4984, 0.0003, 0.5866], ["Si", 0.6627, 0.3361, 0.5883], ["Si", 0.8265, 0.6673, 0.5856], ["Si", 0.8294, 0.1732, 0.5897], ["C", 0.1659, 0.6685, 0.5744], ["C", 0.3344, 0.0017, 0.5725], ["C", 0.1707, 0.1672, 0.5756], ["C", 0.3301, 0.4999, 0.5743], ["C", 0.4997, 0.8356, 0.5724], ["C", 0.4962, 0.3378, 0.5757], ["C", 0.6623, 0.666, 0.5722], ["C", 0.8324, 0.0049, 0.5747], ["C", 0.6638, 0.1689, 0.5742], ["C", 0.8323, 0.5021, 0.5749], ["C", 0.9986, 0.8339, 0.5748], ["C", 0.9981, 0.337, 0.575], ["Si", 0.1662, 0.6665, 0.5334], ["Si", 0.3338, 0.0011, 0.533], ["Si", 0.1681, 0.1668, 0.5343], ["Si", 0.3329, 0.4993, 0.5334], ["Si", 0.4999, 0.8342, 0.5325], ["Si", 0.4986, 0.3339, 0.5343], ["Si", 0.6653, 0.6654, 0.5324], ["Si", 0.8335, 0.0019, 0.5336], ["Si", 0.6662, 0.1671, 0.5339], ["Si", 0.8331, 0.4997, 0.5338], ["Si", 0.9999, 0.8337, 0.5335], ["Si", 0.9991, 0.334, 0.5341], ["C", 0.1667, 0.5, 0.5202], ["C", 0.3333, 0.8333, 0.5202], ["C", 0.1667, 1.0, 0.5202], ["C", 0.3333, 0.3333, 0.5202], ["C", 0.5, 0.6667, 0.5202], ["C", 0.5, 0.1667, 0.5202], ["C", 0.6667, 0.5, 0.5202], ["C", 0.8333, 0.8333, 0.5202], ["C", 0.6667, 1.0, 0.5202], ["C", 0.8333, 0.3333, 0.5202], ["C", 0.0, 0.6667, 0.5202], ["C", 0.0, 0.1667, 0.5202], ["Si", 0.1667, 0.5, 0.4796], ["Si", 0.3333, 0.8333, 0.4796], ["Si", 0.1667, 1.0, 0.4796], ["Si", 0.3333, 0.3333, 0.4796], ["Si", 0.5, 0.6667, 0.4796], ["Si", 0.5, 0.1667, 0.4796], ["Si", 0.6667, 0.5, 0.4796], ["Si", 0.8333, 0.8333, 0.4796], ["Si", 0.6667, 1.0, 0.4796], ["Si", 0.8333, 0.3333, 0.4796], ["Si", 0.0, 0.6667, 0.4796], ["Si", 0.0, 0.1667, 0.4796], ["C", 0.1667, 0.6667, 0.466], ["C", 0.3333, 0.0, 0.466], ["C", 0.1667, 0.1667, 0.466], ["C", 0.3333, 0.5, 0.466], ["C", 0.5, 0.8333, 0.466], ["C", 0.5, 0.3333, 0.466], ["C", 0.6667, 0.6667, 0.466], ["C", 0.8333, 0.0, 0.466], ["C", 0.6667, 0.1667, 0.466], ["C", 0.8333, 0.5, 0.466], ["C", 0.0, 0.8333, 0.466], ["C", 0.0, 0.3333, 0.466], ["Si", 0.1667, 0.6667, 0.4256], ["Si", 0.3333, 0.0, 0.4256], ["Si", 0.1667, 0.1667, 0.4256], ["Si", 0.3333, 0.5, 0.4256], ["Si", 0.5, 0.8333, 0.4256], ["Si", 0.5, 0.3333, 0.4256], ["Si", 0.6667, 0.6667, 0.4256], ["Si", 0.8333, 0.0, 0.4256], ["Si", 0.6667, 0.1667, 0.4256], ["Si", 0.8333, 0.5, 0.4256], ["Si", 0.0, 0.8333, 0.4256], ["Si", 0.0, 0.3333, 0.4256], ["C", 1.0, 0.5, 0.4122], ["C", 0.1667, 0.8333, 0.4122], ["C", 0.0, 0.0, 0.4122], ["C", 0.1667, 0.3333, 0.4122], ["C", 0.3333, 0.6667, 0.4122], ["C", 0.3333, 0.1667, 0.4122], ["C", 0.5, 0.5, 0.4122], ["C", 0.6667, 0.8333, 0.4122], ["C", 0.5, 1.0, 0.4122], ["C", 0.6667, 0.3333, 0.4122], ["C", 0.8333, 0.6667, 0.4122], ["C", 0.8333, 0.1667, 0.4122], ["Si", 1.0, 0.5, 0.3716], ["Si", 0.1667, 0.8333, 0.3716], ["Si", 0.0, 0.0, 0.3716], ["Si", 0.1667, 0.3333, 0.3716], ["Si", 0.3333, 0.6667, 0.3716], ["Si", 0.3333, 0.1667, 0.3716], ["Si", 0.5, 0.5, 0.3716], ["Si", 0.6667, 0.8333, 0.3716], ["Si", 0.5, 1.0, 0.3716], ["Si", 0.6667, 0.3333, 0.3716], ["Si", 0.8333, 0.6667, 0.3716], ["Si", 0.8333, 0.1667, 0.3716], ["C", 0.1667, 0.6667, 0.3581], ["C", 0.3333, 0.0, 0.3581], ["C", 0.1667, 0.1667, 0.3581], ["C", 0.3333, 0.5, 0.3581], ["C", 0.5, 0.8333, 0.3581], ["C", 0.5, 0.3333, 0.3581], ["C", 0.6667, 0.6667, 0.3581], ["C", 0.8333, 0.0, 0.3581], ["C", 0.6667, 0.1667, 0.3581], ["C", 0.8333, 0.5, 0.3581], ["C", 0.0, 0.8333, 0.3581], ["C", 0.0, 0.3333, 0.3581], ["H", 0.1667, 0.6667, 0.3351], ["H", 0.3333, 0.0, 0.3351], ["H", 0.1667, 0.1667, 0.3351], ["H", 0.3333, 0.5, 0.3351], ["H", 0.5, 0.8333, 0.3351], ["H", 0.5, 0.3333, 0.3351], ["H", 0.6667, 0.6667, 0.3351], ["H", 0.8333, 0.0, 0.3351], ["H", 0.6667, 0.1667, 0.3351], ["H", 0.8333, 0.5, 0.3351], ["H", 0.0, 0.8333, 0.3351], ["H", 0.0, 0.3333, 0.3351], ["Si", 0.9953, 0.4976, 0.0003], ["Si", 0.1611, 0.8349, 0.9988], ["Si", 0.9961, 0.9926, 0.9997], ["Si", 0.1739, 0.3449, 0.9985], ["Si", 0.3263, 0.6658, 0.0014], ["Si", 0.3343, 0.1694, 0.0067], ["Si", 0.5032, 0.5095, 0.0002], ["Si", 0.657, 0.831, 0.9993], ["Si", 0.5123, 0.0043, 0.001], ["Si", 0.6628, 0.3269, 0.9981], ["Si", 0.8306, 0.6646, 0.9991], ["Si", 0.8435, 0.1634, 0.9987], ["C", 0.1619, 0.669, 0.0136], ["C", 0.3369, 0.002, 0.0119], ["C", 0.165, 0.169, 0.0118], ["C", 0.3362, 0.5041, 0.0143], ["C", 0.4949, 0.8324, 0.0143], ["C", 0.5009, 0.3387, 0.0127], ["C", 0.6678, 0.6709, 0.0133], ["C", 0.8303, 0.9943, 0.0129], ["C", 0.6762, 0.1703, 0.0135], ["C", 0.827, 0.4962, 0.0129], ["C", 0.9975, 0.8318, 0.0141], ["C", 0.0033, 0.3338, 0.0129], ["Si", 0.1653, 0.6672, 0.0539], ["Si", 0.3338, 0.9995, 0.0542], ["Si", 0.1659, 0.1675, 0.0541], ["Si", 0.3337, 0.5008, 0.0543], ["Si", 0.4994, 0.8331, 0.0544], ["Si", 0.5011, 0.3352, 0.0544], ["Si", 0.6674, 0.6682, 0.0538], ["Si", 0.832, 0.9982, 0.0536], ["Si", 0.67, 0.1681, 0.0538], ["Si", 0.832, 0.4989, 0.0535], ["Si", 0.9987, 0.8322, 0.054], ["Si", 0.0003, 0.3334, 0.0536], ["C", 0.1667, 0.5, 0.0674], ["C", 0.3333, 0.8333, 0.0674], ["C", 0.1667, 1.0, 0.0674], ["C", 0.3333, 0.3333, 0.0674], ["C", 0.5, 0.6667, 0.0674], ["C", 0.5, 0.1667, 0.0674], ["C", 0.6667, 0.5, 0.0674], ["C", 0.8333, 0.8333, 0.0674], ["C", 0.6667, 1.0, 0.0674], ["C", 0.8333, 0.3333, 0.0674], ["C", 0.0, 0.6667, 0.0674], ["C", 0.0, 0.1667, 0.0674], ["Si", 0.1667, 0.5, 0.108], ["Si", 0.3333, 0.8333, 0.108], ["Si", 0.1667, 1.0, 0.108], ["Si", 0.3333, 0.3333, 0.108], ["Si", 0.5, 0.6667, 0.108], ["Si", 0.5, 0.1667, 0.108], ["Si", 0.6667, 0.5, 0.108], ["Si", 0.8333, 0.8333, 0.108], ["Si", 0.6667, 1.0, 0.108], ["Si", 0.8333, 0.3333, 0.108], ["Si", 0.0, 0.6667, 0.108], ["Si", 0.0, 0.1667, 0.108], ["C", 0.1667, 0.6667, 0.1215], ["C", 0.3333, 0.0, 0.1215], ["C", 0.1667, 0.1667, 0.1215], ["C", 0.3333, 0.5, 0.1215], ["C", 0.5, 0.8333, 0.1215], ["C", 0.5, 0.3333, 0.1215], ["C", 0.6667, 0.6667, 0.1215], ["C", 0.8333, 0.0, 0.1215], ["C", 0.6667, 0.1667, 0.1215], ["C", 0.8333, 0.5, 0.1215], ["C", 0.0, 0.8333, 0.1215], ["C", 0.0, 0.3333, 0.1215], ["Si", 0.1667, 0.6667, 0.162], ["Si", 0.3333, 0.0, 0.162], ["Si", 0.1667, 0.1667, 0.162], ["Si", 0.3333, 0.5, 0.162], ["Si", 0.5, 0.8333, 0.162], ["Si", 0.5, 0.3333, 0.162], ["Si", 0.6667, 0.6667, 0.162], ["Si", 0.8333, 0.0, 0.162], ["Si", 0.6667, 0.1667, 0.162], ["Si", 0.8333, 0.5, 0.162], ["Si", 0.0, 0.8333, 0.162], ["Si", 0.0, 0.3333, 0.162], ["C", 1.0, 0.5, 0.1753], ["C", 0.1667, 0.8333, 0.1753], ["C", 0.0, 0.0, 0.1753], ["C", 0.1667, 0.3333, 0.1753], ["C", 0.3333, 0.6667, 0.1753], ["C", 0.3333, 0.1667, 0.1753], ["C", 0.5, 0.5, 0.1753], ["C", 0.6667, 0.8333, 0.1753], ["C", 0.5, 1.0, 0.1753], ["C", 0.6667, 0.3333, 0.1753], ["C", 0.8333, 0.6667, 0.1753], ["C", 0.8333, 0.1667, 0.1753], ["Si", 1.0, 0.5, 0.2159], ["Si", 0.1667, 0.8333, 0.2159], ["Si", 0.0, 0.0, 0.2159], ["Si", 0.1667, 0.3333, 0.2159], ["Si", 0.3333, 0.6667, 0.2159], ["Si", 0.3333, 0.1667, 0.2159], ["Si", 0.5, 0.5, 0.2159], ["Si", 0.6667, 0.8333, 0.2159], ["Si", 0.5, 1.0, 0.2159], ["Si", 0.6667, 0.3333, 0.2159], ["Si", 0.8333, 0.6667, 0.2159], ["Si", 0.8333, 0.1667, 0.2159], ["C", 0.1667, 0.6667, 0.2294], ["C", 0.3333, 0.0, 0.2294], ["C", 0.1667, 0.1667, 0.2294], ["C", 0.3333, 0.5, 0.2294], ["C", 0.5, 0.8333, 0.2294], ["C", 0.5, 0.3333, 0.2294], ["C", 0.6667, 0.6667, 0.2294], ["C", 0.8333, 0.0, 0.2294], ["C", 0.6667, 0.1667, 0.2294], ["C", 0.8333, 0.5, 0.2294], ["C", 0.0, 0.8333, 0.2294], ["C", 0.0, 0.3333, 0.2294], ["H", 0.1667, 0.6667, 0.2524], ["H", 0.3333, 0.0, 0.2524], ["H", 0.1667, 0.1667, 0.2524], ["H", 0.3333, 0.5, 0.2524], ["H", 0.5, 0.8333, 0.2524], ["H", 0.5, 0.3333, 0.2524], ["H", 0.6667, 0.6667, 0.2524], ["H", 0.8333, 0.0, 0.2524], ["H", 0.6667, 0.1667, 0.2524], ["H", 0.8333, 0.5, 0.2524], ["H", 0.0, 0.8333, 0.2524], ["H", 0.0, 0.3333, 0.2524], ["Sc", 0.5085, 0.3267, 0.928], ["B", 0.6754, 0.6856, 0.6327], ["N", 0.4706, 0.4647, 0.7636], ["Sc", 0.5843, 0.8655, 0.7371], ["O", 0.5091, 0.7599, 0.6608], ["O", 0.823, 0.1909, 0.624], ["B", 0.8862, 0.4413, 0.8054], ["B", 0.5224, 0.229, 0.6384], ["O", 0.5532, 0.2023, 0.6668], ["O", 0.5227, 0.5378, 0.9647], ["O", 0.2007, 0.5378, 0.9225], ["O", 0.6336, 0.733, 0.7703], ["N", 0.1132, 0.2625, 0.7578], ["Sc", 0.4331, 0.2321, 0.7585], ["B", 0.8325, 0.4584, 0.855], ["O", 0.9934, 0.4975, 0.9657], ["B", 0.3409, 0.9782, 0.6341], ["Sc", 0.2769, 0.6718, 0.8902], ["N", 0.6172, 0.2875, 0.9627], ["O", 0.7979, 0.9276, 0.8076], ["O", 0.1189, 0.948, 0.9187], ["B", 0.6835, 0.5631, 0.8748], ["B", 0.2714, 0.1523, 0.7148], ["O", 0.3556, 0.6794, 0.6206], ["N", 0.1398, 0.8459, 0.9627], ["O", 0.2272, 0.5546, 0.6742], ["N", 0.051, 0.0654, 0.7942], ["O", 0.4503, 0.5119, 0.8137], ["O", 0.8806, 0.145, 0.9644], ["O", 0.9535, 0.5831, 0.7287], ["O", 0.9989, 0.9115, 0.666], ["N", 0.8027, 0.5363, 0.8772], ["Sc", 0.903, 0.7046, 0.6609], ["N", 0.8595, 0.4181, 0.7757], ["B", 0.1897, 0.2802, 0.9392], ["O", 0.2203, 0.8026, 0.7517], ["B", 0.0177, 0.0245, 0.6506], ["O", 0.1541, 0.5025, 0.7231], ["O", 0.3089, 0.2752, 0.9321], ["N", 0.5128, 0.5598, 0.6285], ["B", 0.4836, 0.6961, 0.6329], ["O", 0.6433, 0.3237, 0.7412], ["B", 0.1589, 0.8565, 0.9053], ["O", 0.0025, 0.5261, 0.6249], ["Sc", 0.2233, 0.0618, 0.8103], ["N", 0.0639, 0.1639, 0.6644], ["O", 0.1291, 0.082, 0.7087], ["Sc", 0.4356, 0.429, 0.853], ["B", 0.0523, 0.1399, 0.6956], ["O", 0.3579, 0.2984, 0.7185], ["Sc", 0.2963, 0.4368, 0.7365], ["N", 0.496, 0.1223, 0.9224], ["O", 0.4751, 0.9764, 0.6217], ["N", 0.5614, 0.4879, 0.8943], ["B", 0.3655, 0.6824, 0.7978], ["O", 0.4045, 0.5799, 0.8781], ["Sc", 0.6153, 0.3641, 0.6977], ["B", 0.4326, 0.9776, 0.9143], ["B", 0.541, 0.6153, 0.7551], ["B", 0.2013, 0.136, 0.8642], ["O", 0.1518, 0.3263, 0.6222], ["O", 0.7139, 0.733, 0.6619], ["B", 0.7137, 0.353, 0.7674], ["N", 0.1961, 0.38, 0.9622], ["N", 0.3735, 0.136, 0.6265], ["B", 0.4896, 0.5724, 0.8989], ["B", 0.5517, 0.6655, 0.9505], ["N", 0.0725, 0.7003, 0.6838], ["B", 0.4084, 0.4185, 0.7913], ["B", 0.8963, 0.2347, 0.696], ["Sc", 0.8162, 0.3393, 0.6509], ["O", 0.1756, 0.0156, 0.8539], ["N", 0.3008, 0.2643, 0.793], ["B", 0.9473, 0.5871, 0.6998], ["O", 0.2402, 0.2657, 0.8696], ["B", 0.1272, 0.4827, 0.6941], ["O", 0.4863, 0.6431, 0.7303], ["B", 0.6238, 0.3313, 0.8192], ["B", 0.9581, 0.5971, 0.8827], ["B", 0.1502, 0.2033, 0.7816], ["Sc", 0.5556, 0.9935, 0.674], ["B", 0.9728, 0.1066, 0.9506], ["O", 0.3378, 0.0771, 0.7229], ["N", 0.5532, 0.0175, 0.9653], ["O", 0.5119, 0.6529, 0.9227], ["N", 0.6061, 0.8097, 0.9624], ["Sc", 0.6365, 0.7377, 0.8153], ["N", 0.6506, 0.3348, 0.6243], ["O", 0.4736, 0.9164, 0.7645], ["O", 0.5117, 0.2998, 0.8366], ["N", 0.961, 0.1691, 0.7134], ["Sc", 0.0741, 0.5699, 0.758], ["O", 0.6415, 0.8, 0.619], ["B", 0.6386, 0.7916, 0.6752], ["O", 0.6844, 0.8886, 0.696], ["O", 0.4825, 0.8806, 0.9222], ["Sc", 0.1883, 0.6839, 0.6506], ["N", 0.9773, 0.4972, 0.8634], ["O", 0.304, 0.8978, 0.8979], ["O", 0.8302, 0.6573, 0.9643], ["O", 0.9931, 0.0096, 0.6216], ["O", 0.5461, 0.4694, 0.6748], ["O", 0.0343, 0.5233, 0.8127], ["O", 0.3045, 0.6468, 0.9666], ["O", 0.8639, 0.0505, 0.7611], ["B", 0.093, 0.9372, 0.9485], ["O", 0.2239, 0.6391, 0.8484], ["Sc", 0.9868, 0.6472, 0.944], ["B", 0.453, 0.4553, 0.6549], ["O", 0.7944, 0.6739, 0.621], ["B", 0.8999, 0.0111, 0.7885], ["N", 0.8175, 0.5019, 0.6826], ["O", 0.3342, 0.924, 0.6629], ["O", 0.4551, 0.9013, 0.7088], ["O", 0.054, 0.1862, 0.9276], ["N", 0.7747, 0.4024, 0.8273], ["B", 0.2264, 0.5203, 0.9501], ["B", 0.9771, 0.1621, 0.7452], ["B", 0.5638, 0.1456, 0.9503], ["O", 0.2761, 0.5986, 0.779], ["Sc", 0.2536, 0.8682, 0.7078], ["O", 0.3114, 0.3573, 0.6594], ["O", 0.6018, 0.3003, 0.7894], ["O", 0.9894, 0.3727, 0.6845], ["N", 0.0107, 0.0005, 0.9624], ["N", 0.0623, 0.7067, 0.9], ["B", 0.5484, 0.8992, 0.9493], ["O", 0.4634, 0.7679, 0.8149], ["O", 0.7604, 0.1782, 0.686], ["B", 0.0861, 0.5543, 0.8414], ["B", 0.3446, 0.9105, 0.7657], ["B", 0.1753, 0.2859, 0.6484], ["O", 0.2003, 0.8568, 0.6211], ["O", 0.6639, 0.6287, 0.8511], ["O", 0.3321, 0.0201, 0.7804]]}, "structure_after_r2scan": {"lattice_angstrom": [[9.228, 5.328, 0.0], [-9.228, 5.328, 0.0], [0.0, 0.0, 46.643]], "sites_fractional": [["Si", 0.0015, 0.5031, 0.59], ["Si", 0.1726, 0.8382, 0.5865], ["Si", 0.0003, 0.0007, 0.5868], ["Si", 0.1654, 0.3297, 0.5874], ["Si", 0.3339, 0.6668, 0.5851], ["Si", 0.3444, 0.1611, 0.5909], ["Si", 0.4956, 0.5017, 0.5881], ["Si", 0.6648, 0.8308, 0.5846], ["Si", 0.5002, 0.9974, 0.5863], ["Si", 0.6671, 0.3345, 0.5888], ["Si", 0.8273, 0.6651, 0.5862], ["Si", 0.8321, 0.1705, 0.5896], ["C", 0.1667, 0.6672, 0.5746], ["C", 0.3358, 0.0001, 0.5726], ["C", 0.1721, 0.165, 0.5755], ["C", 0.3309, 0.4982, 0.5738], ["C", 0.5007, 0.8324, 0.5725], ["C", 0.4992, 0.3355, 0.5759], ["C", 0.6628, 0.6636, 0.5725], ["C", 0.8324, 0.0015, 0.5748], ["C", 0.666, 0.1668, 0.5742], ["C", 0.8348, 0.5012, 0.5751], ["C", 0.9994, 0.8316, 0.5747], ["C", 0.0007, 0.3352, 0.5752], ["Si", 0.1662, 0.6662, 0.5337], ["Si", 0.3338, 0.0008, 0.5331], ["Si", 0.1687, 0.1663, 0.5343], ["Si", 0.3331, 0.4992, 0.5333], ["Si", 0.5002, 0.8336, 0.5327], ["Si", 0.499, 0.3333, 0.5345], ["Si", 0.6654, 0.6652, 0.5327], ["Si", 0.8329, 0.0009, 0.5338], ["Si", 0.6666, 0.1667, 0.534], ["Si", 0.8337, 0.4997, 0.5341], ["Si", 0.0, 0.8327, 0.5337], ["Si", 0.9997, 0.3338, 0.5343], ["C", 0.1667, 0.5, 0.5202], ["C", 0.3333, 0.8333, 0.5202], ["C", 0.1667, 1.0, 0.5202], ["C", 0.3333, 0.3333, 0.5202], ["C", 0.5, 0.6667, 0.5202], ["C", 0.5, 0.1667, 0.5202], ["C", 0.6667, 0.5, 0.5202], ["C", 0.8333, 0.8333, 0.5202], ["C", 0.6667, 1.0, 0.5202], ["C", 0.8333, 0.3333, 0.5202], ["C", 0.0, 0.6667, 0.5202], ["C", 0.0, 0.1667, 0.5202], ["Si", 0.1667, 0.5, 0.4796], ["Si", 0.3333, 0.8333, 0.4796], ["Si", 0.1667, 1.0, 0.4796], ["Si", 0.3333, 0.3333, 0.4796], ["Si", 0.5, 0.6667, 0.4796], ["Si", 0.5, 0.1667, 0.4796], ["Si", 0.6667, 0.5, 0.4796], ["Si", 0.8333, 0.8333, 0.4796], ["Si", 0.6667, 1.0, 0.4796], ["Si", 0.8333, 0.3333, 0.4796], ["Si", 0.0, 0.6667, 0.4796], ["Si", 0.0, 0.1667, 0.4796], ["C", 0.1667, 0.6667, 0.466], ["C", 0.3333, 0.0, 0.466], ["C", 0.1667, 0.1667, 0.466], ["C", 0.3333, 0.5, 0.466], ["C", 0.5, 0.8333, 0.466], ["C", 0.5, 0.3333, 0.466], ["C", 0.6667, 0.6667, 0.466], ["C", 0.8333, 0.0, 0.466], ["C", 0.6667, 0.1667, 0.466], ["C", 0.8333, 0.5, 0.466], ["C", 0.0, 0.8333, 0.466], ["C", 0.0, 0.3333, 0.466], ["Si", 0.1667, 0.6667, 0.4256], ["Si", 0.3333, 0.0, 0.4256], ["Si", 0.1667, 0.1667, 0.4256], ["Si", 0.3333, 0.5, 0.4256], ["Si", 0.5, 0.8333, 0.4256], ["Si", 0.5, 0.3333, 0.4256], ["Si", 0.6667, 0.6667, 0.4256], ["Si", 0.8333, 0.0, 0.4256], ["Si", 0.6667, 0.1667, 0.4256], ["Si", 0.8333, 0.5, 0.4256], ["Si", 0.0, 0.8333, 0.4256], ["Si", 0.0, 0.3333, 0.4256], ["C", 1.0, 0.5, 0.4122], ["C", 0.1667, 0.8333, 0.4122], ["C", 0.0, 0.0, 0.4122], ["C", 0.1667, 0.3333, 0.4122], ["C", 0.3333, 0.6667, 0.4122], ["C", 0.3333, 0.1667, 0.4122], ["C", 0.5, 0.5, 0.4122], ["C", 0.6667, 0.8333, 0.4122], ["C", 0.5, 1.0, 0.4122], ["C", 0.6667, 0.3333, 0.4122], ["C", 0.8333, 0.6667, 0.4122], ["C", 0.8333, 0.1667, 0.4122], ["Si", 1.0, 0.5, 0.3716], ["Si", 0.1667, 0.8333, 0.3716], ["Si", 0.0, 0.0, 0.3716], ["Si", 0.1667, 0.3333, 0.3716], ["Si", 0.3333, 0.6667, 0.3716], ["Si", 0.3333, 0.1667, 0.3716], ["Si", 0.5, 0.5, 0.3716], ["Si", 0.6667, 0.8333, 0.3716], ["Si", 0.5, 1.0, 0.3716], ["Si", 0.6667, 0.3333, 0.3716], ["Si", 0.8333, 0.6667, 0.3716], ["Si", 0.8333, 0.1667, 0.3716], ["C", 0.1667, 0.6667, 0.3581], ["C", 0.3333, 0.0, 0.3581], ["C", 0.1667, 0.1667, 0.3581], ["C", 0.3333, 0.5, 0.3581], ["C", 0.5, 0.8333, 0.3581], ["C", 0.5, 0.3333, 0.3581], ["C", 0.6667, 0.6667, 0.3581], ["C", 0.8333, 0.0, 0.3581], ["C", 0.6667, 0.1667, 0.3581], ["C", 0.8333, 0.5, 0.3581], ["C", 0.0, 0.8333, 0.3581], ["C", 0.0, 0.3333, 0.3581], ["H", 0.1667, 0.6667, 0.3351], ["H", 0.3333, 0.0, 0.3351], ["H", 0.1667, 0.1667, 0.3351], ["H", 0.3333, 0.5, 0.3351], ["H", 0.5, 0.8333, 0.3351], ["H", 0.5, 0.3333, 0.3351], ["H", 0.6667, 0.6667, 0.3351], ["H", 0.8333, 0.0, 0.3351], ["H", 0.6667, 0.1667, 0.3351], ["H", 0.8333, 0.5, 0.3351], ["H", 0.0, 0.8333, 0.3351], ["H", 0.0, 0.3333, 0.3351], ["Si", 0.9957, 0.4967, 1.0], ["Si", 0.1611, 0.8325, 0.9988], ["Si", 0.9971, 0.9906, 0.9994], ["Si", 0.1741, 0.3437, 0.9984], ["Si", 0.3266, 0.6636, 0.0011], ["Si", 0.3345, 0.1679, 0.0056], ["Si", 0.5031, 0.5074, 0.0], ["Si", 0.6579, 0.8284, 0.9991], ["Si", 0.5126, 0.0014, 0.0008], ["Si", 0.662, 0.3234, 0.998], ["Si", 0.8304, 0.6625, 0.9992], ["Si", 0.8438, 0.1615, 0.9984], ["C", 0.1627, 0.6671, 0.0135], ["C", 0.3373, 0.0005, 0.0118], ["C", 0.1654, 0.1672, 0.0118], ["C", 0.3365, 0.5026, 0.0143], ["C", 0.4954, 0.8299, 0.0142], ["C", 0.5007, 0.3368, 0.0127], ["C", 0.6678, 0.6685, 0.0135], ["C", 0.8309, 0.9927, 0.0128], ["C", 0.6764, 0.1678, 0.0135], ["C", 0.8272, 0.4941, 0.0128], ["C", 0.9974, 0.8298, 0.0142], ["C", 0.003, 0.3327, 0.0128], ["Si", 0.1653, 0.6669, 0.0537], ["Si", 0.3338, 0.9994, 0.054], ["Si", 0.1661, 0.1672, 0.054], ["Si", 0.3338, 0.5007, 0.0541], ["Si", 0.4993, 0.8326, 0.0541], ["Si", 0.5007, 0.3349, 0.0542], ["Si", 0.6672, 0.6678, 0.0538], ["Si", 0.8319, 0.9976, 0.0535], ["Si", 0.6702, 0.1678, 0.0536], ["Si", 0.8319, 0.4983, 0.0533], ["Si", 0.9985, 0.8319, 0.0539], ["Si", 0.0001, 0.3332, 0.0534], ["C", 0.1667, 0.5, 0.0674], ["C", 0.3333, 0.8333, 0.0674], ["C", 0.1667, 1.0, 0.0674], ["C", 0.3333, 0.3333, 0.0674], ["C", 0.5, 0.6667, 0.0674], ["C", 0.5, 0.1667, 0.0674], ["C", 0.6667, 0.5, 0.0674], ["C", 0.8333, 0.8333, 0.0674], ["C", 0.6667, 1.0, 0.0674], ["C", 0.8333, 0.3333, 0.0674], ["C", 0.0, 0.6667, 0.0674], ["C", 0.0, 0.1667, 0.0674], ["Si", 0.1667, 0.5, 0.108], ["Si", 0.3333, 0.8333, 0.108], ["Si", 0.1667, 1.0, 0.108], ["Si", 0.3333, 0.3333, 0.108], ["Si", 0.5, 0.6667, 0.108], ["Si", 0.5, 0.1667, 0.108], ["Si", 0.6667, 0.5, 0.108], ["Si", 0.8333, 0.8333, 0.108], ["Si", 0.6667, 1.0, 0.108], ["Si", 0.8333, 0.3333, 0.108], ["Si", 0.0, 0.6667, 0.108], ["Si", 0.0, 0.1667, 0.108], ["C", 0.1667, 0.6667, 0.1215], ["C", 0.3333, 0.0, 0.1215], ["C", 0.1667, 0.1667, 0.1215], ["C", 0.3333, 0.5, 0.1215], ["C", 0.5, 0.8333, 0.1215], ["C", 0.5, 0.3333, 0.1215], ["C", 0.6667, 0.6667, 0.1215], ["C", 0.8333, 0.0, 0.1215], ["C", 0.6667, 0.1667, 0.1215], ["C", 0.8333, 0.5, 0.1215], ["C", 0.0, 0.8333, 0.1215], ["C", 0.0, 0.3333, 0.1215], ["Si", 0.1667, 0.6667, 0.162], ["Si", 0.3333, 0.0, 0.162], ["Si", 0.1667, 0.1667, 0.162], ["Si", 0.3333, 0.5, 0.162], ["Si", 0.5, 0.8333, 0.162], ["Si", 0.5, 0.3333, 0.162], ["Si", 0.6667, 0.6667, 0.162], ["Si", 0.8333, 0.0, 0.162], ["Si", 0.6667, 0.1667, 0.162], ["Si", 0.8333, 0.5, 0.162], ["Si", 0.0, 0.8333, 0.162], ["Si", 0.0, 0.3333, 0.162], ["C", 1.0, 0.5, 0.1753], ["C", 0.1667, 0.8333, 0.1753], ["C", 0.0, 0.0, 0.1753], ["C", 0.1667, 0.3333, 0.1753], ["C", 0.3333, 0.6667, 0.1753], ["C", 0.3333, 0.1667, 0.1753], ["C", 0.5, 0.5, 0.1753], ["C", 0.6667, 0.8333, 0.1753], ["C", 0.5, 1.0, 0.1753], ["C", 0.6667, 0.3333, 0.1753], ["C", 0.8333, 0.6667, 0.1753], ["C", 0.8333, 0.1667, 0.1753], ["Si", 1.0, 0.5, 0.2159], ["Si", 0.1667, 0.8333, 0.2159], ["Si", 0.0, 0.0, 0.2159], ["Si", 0.1667, 0.3333, 0.2159], ["Si", 0.3333, 0.6667, 0.2159], ["Si", 0.3333, 0.1667, 0.2159], ["Si", 0.5, 0.5, 0.2159], ["Si", 0.6667, 0.8333, 0.2159], ["Si", 0.5, 1.0, 0.2159], ["Si", 0.6667, 0.3333, 0.2159], ["Si", 0.8333, 0.6667, 0.2159], ["Si", 0.8333, 0.1667, 0.2159], ["C", 0.1667, 0.6667, 0.2294], ["C", 0.3333, 0.0, 0.2294], ["C", 0.1667, 0.1667, 0.2294], ["C", 0.3333, 0.5, 0.2294], ["C", 0.5, 0.8333, 0.2294], ["C", 0.5, 0.3333, 0.2294], ["C", 0.6667, 0.6667, 0.2294], ["C", 0.8333, 0.0, 0.2294], ["C", 0.6667, 0.1667, 0.2294], ["C", 0.8333, 0.5, 0.2294], ["C", 0.0, 0.8333, 0.2294], ["C", 0.0, 0.3333, 0.2294], ["H", 0.1667, 0.6667, 0.2524], ["H", 0.3333, 0.0, 0.2524], ["H", 0.1667, 0.1667, 0.2524], ["H", 0.3333, 0.5, 0.2524], ["H", 0.5, 0.8333, 0.2524], ["H", 0.5, 0.3333, 0.2524], ["H", 0.6667, 0.6667, 0.2524], ["H", 0.8333, 0.0, 0.2524], ["H", 0.6667, 0.1667, 0.2524], ["H", 0.8333, 0.5, 0.2524], ["H", 0.0, 0.8333, 0.2524], ["H", 0.0, 0.3333, 0.2524], ["Sc", 0.5064, 0.313, 0.9281], ["B", 0.665, 0.6698, 0.6329], ["N", 0.4511, 0.4154, 0.7609], ["Sc", 0.5817, 0.821, 0.7373], ["O", 0.4974, 0.7439, 0.6615], ["O", 0.8324, 0.1866, 0.624], ["B", 0.8943, 0.4389, 0.8042], ["B", 0.5365, 0.2269, 0.6389], ["O", 0.5736, 0.1938, 0.6666], ["O", 0.5222, 0.5335, 0.9646], ["O", 0.2119, 0.5345, 0.9216], ["O", 0.6238, 0.6825, 0.7677], ["N", 0.1412, 0.2112, 0.7547], ["Sc", 0.437, 0.1884, 0.7587], ["B", 0.8483, 0.4449, 0.8545], ["O", 0.9943, 0.4991, 0.9654], ["B", 0.3519, 0.9761, 0.6346], ["Sc", 0.2857, 0.661, 0.8884], ["N", 0.6152, 0.279, 0.9628], ["O", 0.8138, 0.8805, 0.8028], ["O", 0.119, 0.9357, 0.9182], ["B", 0.6926, 0.537, 0.8754], ["B", 0.2818, 0.1059, 0.7131], ["O", 0.3498, 0.6719, 0.6209], ["N", 0.1398, 0.8409, 0.9627], ["O", 0.2236, 0.6016, 0.6865], ["N", 0.0685, 0.0125, 0.7912], ["O", 0.4675, 0.4751, 0.8116], ["O", 0.8834, 0.1425, 0.9643], ["O", 0.0266, 0.6011, 0.7254], ["O", 0.9442, 0.9081, 0.6677], ["N", 0.8092, 0.5051, 0.8789], ["Sc", 0.8874, 0.7023, 0.6631], ["N", 0.8687, 0.4105, 0.7746], ["B", 0.1912, 0.274, 0.94], ["O", 0.2438, 0.7711, 0.7574], ["B", 0.0014, 0.0183, 0.6494], ["O", 0.16, 0.4581, 0.7288], ["O", 0.3078, 0.2595, 0.9357], ["N", 0.5037, 0.5481, 0.628], ["B", 0.4761, 0.6857, 0.6332], ["O", 0.6484, 0.2936, 0.7412], ["B", 0.1624, 0.8457, 0.9047], ["O", 0.0077, 0.5204, 0.6255], ["Sc", 0.2368, 0.0206, 0.8121], ["N", 0.0793, 0.1608, 0.6619], ["O", 0.1498, 0.0612, 0.7026], ["Sc", 0.4515, 0.4069, 0.8523], ["B", 0.0695, 0.1202, 0.6924], ["O", 0.3897, 0.2497, 0.7147], ["Sc", 0.2982, 0.3769, 0.7278], ["N", 0.4988, 0.1134, 0.9222], ["O", 0.4779, 0.9705, 0.621], ["N", 0.5711, 0.4766, 0.8952], ["B", 0.3706, 0.6582, 0.8081], ["O", 0.4087, 0.5609, 0.8774], ["Sc", 0.6198, 0.349, 0.6982], ["B", 0.4361, 0.9684, 0.9142], ["B", 0.5264, 0.5657, 0.7525], ["B", 0.217, 0.1102, 0.8662], ["O", 0.1757, 0.3332, 0.6219], ["O", 0.6892, 0.7, 0.6631], ["B", 0.7209, 0.3323, 0.7673], ["N", 0.197, 0.3771, 0.962], ["N", 0.3864, 0.1366, 0.6272], ["B", 0.4985, 0.5615, 0.8981], ["B", 0.5576, 0.6611, 0.9496], ["N", 0.0661, 0.7225, 0.6809], ["B", 0.4093, 0.3761, 0.7899], ["B", 0.9179, 0.2236, 0.6963], ["Sc", 0.8237, 0.3285, 0.6519], ["O", 0.1794, 0.9875, 0.8555], ["N", 0.3108, 0.2219, 0.7946], ["B", 0.9664, 0.5971, 0.6988], ["O", 0.2674, 0.2415, 0.8722], ["B", 0.1302, 0.4831, 0.7014], ["O", 0.4789, 0.5962, 0.727], ["B", 0.6353, 0.3101, 0.8197], ["B", 0.9678, 0.5822, 0.8824], ["B", 0.1692, 0.1525, 0.7796], ["Sc", 0.5553, 0.9793, 0.6776], ["B", 0.9744, 0.1027, 0.9503], ["O", 0.3123, 0.0151, 0.7278], ["N", 0.5555, 0.0103, 0.9653], ["O", 0.5266, 0.6496, 0.9213], ["N", 0.6099, 0.8044, 0.962], ["Sc", 0.6494, 0.6974, 0.8124], ["N", 0.6638, 0.3334, 0.6248], ["O", 0.4978, 0.8821, 0.768], ["O", 0.526, 0.2736, 0.8382], ["N", 0.9858, 0.1528, 0.7116], ["Sc", 0.1003, 0.5518, 0.762], ["O", 0.6369, 0.7908, 0.62], ["B", 0.6247, 0.7698, 0.6757], ["O", 0.6783, 0.8666, 0.6965], ["O", 0.4911, 0.8757, 0.9217], ["Sc", 0.188, 0.6924, 0.6514], ["N", 0.9993, 0.4979, 0.8614], ["O", 0.3081, 0.887, 0.898], ["O", 0.8284, 0.6554, 0.9645], ["O", 0.9921, 0.9932, 0.6208], ["O", 0.5386, 0.4297, 0.6704], ["O", 0.0413, 0.5374, 0.8107], ["O", 0.3058, 0.6434, 0.9663], ["O", 0.8874, 0.012, 0.7579], ["B", 0.0945, 0.9321, 0.948], ["O", 0.2426, 0.653, 0.8441], ["Sc", 0.9819, 0.6441, 0.9433], ["B", 0.446, 0.4461, 0.655], ["O", 0.7895, 0.6664, 0.6215], ["B", 0.9199, 0.9641, 0.7845], ["N", 0.8257, 0.5001, 0.6869], ["O", 0.346, 0.9179, 0.6629], ["O", 0.4576, 0.8809, 0.712], ["O", 0.0566, 0.1831, 0.9275], ["N", 0.7876, 0.3889, 0.8271], ["B", 0.2312, 0.5172, 0.9495], ["B", 0.0011, 0.124, 0.7425], ["B", 0.5658, 0.1377, 0.9501], ["O", 0.2798, 0.5797, 0.7891], ["Sc", 0.2388, 0.8038, 0.713], ["O", 0.3044, 0.3897, 0.665], ["O", 0.6121, 0.28, 0.7898], ["O", 0.0097, 0.3695, 0.687], ["N", 0.0121, 0.9966, 0.9619], ["N", 0.0659, 0.6967, 0.8997], ["B", 0.5532, 0.8935, 0.9491], ["O", 0.4904, 0.7383, 0.8212], ["O", 0.7814, 0.1679, 0.6863], ["B", 0.1018, 0.5639, 0.8386], ["B", 0.3715, 0.8804, 0.7699], ["B", 0.183, 0.292, 0.6491], ["O", 0.2039, 0.8584, 0.6215], ["O", 0.6736, 0.5949, 0.8504], ["O", 0.3628, 0.9914, 0.7841]]}, "definitions": "The barrier for holes is the channel's valence edge less the insulator's, and that for electrons is the insulator's conduction edge less the channel's. By our own rule, the glass's valence edge passes over one filled level for every 20 anions, which in oxides usually puts it 0.2 to 0.7 eV under the highest, and with nitrogen can put it further. Its conduction edge passes over up to as many empty levels that are spread over fewer than ten atoms.", "run_times": ["r²SCAN and HSE06 on the channel's crystal (8 atoms): 8 s on 16 vCPUs (Intel Xeon).", "melt, quench and vibrations of the glass with PET-MAD, 6 runs (129 atoms): 2,625 to 3,085 s each on 4 vCPUs (AMD EPYC).", "r²SCAN relaxation of the glass in the DFT code, 6 runs (129 atoms): 164 to 560 s each on 16 vCPUs (AMD EPYC, Intel Xeon).", "levels of the glass in the DFT code, once with HSE06 and twice with dielectric-dependent PBE0, 6 runs (129 atoms): 253 to 499 s each on 16 vCPUs (AMD EPYC).", "melt and quench of the insulator on the channel with PET-MAD, 10 runs (303 atoms): 609 to 1,856 s each on 16 vCPUs (AMD EPYC, Intel Xeon).", "r²SCAN relaxation of the stack in the DFT code, 10 runs (399 atoms): 213 to 675 s each on 16 vCPUs (Intel Xeon)."]}